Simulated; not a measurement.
{"formula": "Ag2GeS3", "space_group": "Cmc2_1", "property": "the gap in a hybrid made for molecules, with unscreened exchange at long range", "method": {"name": "a long-range corrected hybrid, starting from the crystal as relaxed in r²SCAN", "program": "dft", "settings": {"hybrid": "LC-wPBE"}, "run_in": "LC-ωPBE", "as_run": ["The DFT code calculated the crystal as relaxed in r²SCAN, with no atom moved, in LC-ωPBE, which has no exact exchange at short range and 100% at long range, on PBE."], "in_general": "CAM-B3LYP (Yanai et al., 2004) and LC-ωPBE (Vydrov and Scuseria, 2006) lack a crystal's screening. Spin–orbit coupling and zero-point motion are left out. Allowing for those, in our tests CAM-B3LYP's gaps were 1 to 3 eV too wide in semiconductors and main-group oxides, and LC-ωPBE's 4 to 5, reaching 5 and 7 with partly filled d shells. CAM-B3LYP was within about 1 eV in alkali halides and alkaline-earth fluorides. The DFT code gives the levels and the moments. Our own scripts find the band edges, taking levels between the k-mesh's points from a like hybrid of shorter range."}, "notes": ["The DFT code calculated the crystal as relaxed in r²SCAN, with no atom moved, in LC-ωPBE, which has no exact exchange at short range and 100% at long range, on PBE."], "structure": {"cell": {"a": 11.814, "b": 7.04, "c": 6.451}, "sites": [["Ag", "8b", 0.1549, 0.1475, 0], ["Ge", "4a", 0, 0.3407, 0.4713], ["S", "4a", 0, 0.3592, 0.8348], ["S", "8b", 0.1565, 0.1956, 0.3889]], "relaxed_in": "r²SCAN", "starting_structure": "a calculated one from the Materials Project"}, "values": {"band_gap_by_LC-ωPBE_in_eV": 6.55}, "notes_on_the_results": {"notes": ["Band gap (LC-ωPBE): 6.55 eV, indirect, from a point near k = (1, 0.22, 0) to Γ. The least direct gap is 6.63 eV, at Γ. r²SCAN's own gap is 0.94 eV, and its least direct gap is 1.13 eV. Here k is in the reciprocal axes of the conventional cell."]}, "run_times": {"this_calculation": ["LC-ωPBE single point (12 atoms, 64 k-points): 97 s on 16 vCPUs (Intel Xeon).", "The DFT code, double-range-separated hybrid single point with band energies (12 atoms, 64 k-points, bands at 1 k-point): 2.5 min on 16 vCPUs (Intel Xeon).", "Together these used 65 vCPU-minutes."]}}